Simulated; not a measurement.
{"formula": "Ba3Sc2O6", "space_group": "I4/mmm", "property": "quasiparticle band gap", "method": {"name": "G₀W₀ from r²SCAN, without phonons or spin–orbit coupling, but for the values that name the coupling", "program": "dft", "known_error": "In our tests on 25 oxides such as SnO₂, CaO and LaAlO₃, G₀W₀ from r²SCAN missed 12 measured band gaps by 0.4 eV on average, either way, and lay 0.3 above 13 edges of absorption."}, "notes": ["For the gap with spin–orbit coupling, each band edge is moved as the coupling moves it in r²SCAN.", "Excitons absorb light below this gap: by some tens of meV in a covalent semiconductor, by up to several tenths of an eV in an oxide, and by 1 to 4 eV where molecular ions or separate groups, such as NO₂⁻ or VO₄³⁻, hold them.", "The DFT code gives the quasiparticle levels, and our own scripts extrapolate them in plane waves and k-points and interpolate them onto a denser mesh of k-points.", "Coordinates of k are in the reciprocal axes of the conventional cell."], "structure": {"cell": {"a": 4.149, "c": 21.417}, "sites": [["Ba", "2a", 0, 0, 0], ["Ba", "4e", 0, 0, 0.1817], ["Sc", "4e", 0, 0, 0.3971], ["O", "4e", 0, 0, 0.3058], ["O", "8g", 0, 0.5, 0.0856]], "relaxed_in": "r²SCAN", "starting_structure": "a calculated one, made by putting other elements into a structure from the Materials Project or the Crystallography Open Database and relaxing it with the learned potential PET-OMat"}, "values": {"band_gap_eV": 3.8, "gap_type": "direct", "valence_top_at": "zone-boundary point k = (0.5, 0.5, 0.5)", "conduction_bottom_at": "zone-boundary point k = (0.5, 0.5, 0.5)", "least_direct_gap_eV": 3.8, "numerical_error_eV": 0.11, "quasiparticle_weight_at_valence_top": 0.75, "quasiparticle_weight_at_conduction_bottom": 0.83, "gap_between_the_same_states_in_r²SCAN_eV": 2.41, "gap_between_the_same_states_with_bare_exchange_eV": 11.5, "band_gap_with_spin_orbit_eV": 3.8, "least_direct_gap_with_spin_orbit_eV": 3.8}, "ground_state": {"method": "r²SCAN", "program": "dft", "energy_above_hull_meV_per_atom": 0, "band_gap_eV": 2.41, "magnetic_order": "none"}, "notes_on_the_results": {"notes": ["On 72 k-points, with the screening and the empty bands cut off at 100 eV, G₀W₀'s gap is an unconverged 3.22 eV. Extrapolating the mesh, from 36 and 72 points, changes that by 0.00 eV. Extrapolating the basis, by runs with harder PAW files and cutoffs of up to 260 eV on a coarser mesh, and by a remainder that is fitted to higher cutoffs in small cells, changes it by +0.58 eV. An edge lies between the mesh's points, where the correction is interpolated. The numerical error is about ±0.11 eV, mostly from the basis.", "Spin–orbit coupling changes r²SCAN's gap by under 0.02 eV."]}, "run_times": {"this_property": ["G₀W₀@r²SCAN quasiparticle energies with their ground state, 4 runs (11 atoms): from 65 s (16 k-points, 463 bands, 100 eV screening cutoff) to 4.4 min (16 k-points, 931 bands, 165 eV screening cutoff) on 4 vCPUs (Intel Xeon), summing to 9.3 min.", "G₀W₀@r²SCAN quasiparticle energies with their ground state, 2 runs (11 atoms): 19 s (72 k-points, 463 bands, 100 eV screening cutoff) and 66 s (16 k-points, 1,799 bands, 260 eV screening cutoff) on 16 vCPUs (AMD EPYC).", "r²SCAN single point with band energies, 2 runs (11 atoms, 64 k-points): 3 s (bands at 11 k-points) and 4 s (bands at 2 k-points) on 4 vCPUs (AMD EPYC 9R45).", "r²SCAN+SOC single point with band energies (11 atoms, 64 k-points, with a search for the band edges over many further k-points): 41 s on 4 vCPUs (Intel Xeon Platinum 8488C).", "Together these used 63 vCPU-minutes."]}}